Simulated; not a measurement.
{"formula": "AgGaSiSe4", "space_group": "I-4", "property": "point defect", "of": {"defect": "V on Ga's site"}, "method": {"name": "HSE06 supercell at one k-point, with the atoms held where r²SCAN+rVV10 left them after a search in PBEsol, and corrected for its size", "program": "VASP 6.6.1, with our DFT code for the band gap and the permittivities, and pydefect 0.10.1 for the correction", "known_error": "Twelve levels of V to Ni in five semiconductors, none an oxide or halide, lay 0.2 eV too near the valence band on average and up to 0.75."}, "notes": ["Charges from +2 to −4 were calculated, in a supercell of 56 atoms whose images lie 11.5 Å apart. There, at one mean-value k-point, away from Γ, VASP relaxed 37 defect structures with PBEsol, and then, with r²SCAN+rVV10, the best at each charge that the defect held. A relaxation stops, often at its first step in the second functional, once it is predicted to gain under 4 meV more in the first or 8 meV in the second, and that gain is counted. One that runs out of steps may have up to 50 meV left. The size correction (after Kumagai and Oba) uses a static permittivity of 9.3 to 10.0 by axis.", "Where V has a partly filled d or f shell, its levels are less sure, since its structures and spins come from semilocal functionals, and a hybrid too can misplace such a shell.", "Only the nearest neighbours are listed, so longer bonds may be left out.", "The remaining notes are on the crystal's structure and ground state.", "r²SCAN+rVV10 puts Cu's and Ag's filled d levels too high, so such a compound's gap is typically 0.6 to 1.1 eV too narrow, and can close."], "caution": "Some of these results are doubtful; see the notes after them.", "structure": {"cell": {"a": 5.749, "c": 10.253}, "sites": [["Ag", "2a", 0, 0, 0], ["Ga", "2c", 0, 0.5, 0.25], ["Si", "2b", 0, 0, 0.5], ["Se", "8g", 0.2146, 0.2336, 0.6346]], "relaxed_in": "r²SCAN+rVV10", "starting_structure": "a guess, made by putting other elements into a structure that a learned potential had relaxed, and scaling its cell"}, "values": {"host_band_gap_eV": 2.64, "stable_charges": [1, 0, -1], "transition_levels": [{"charges": "+1/0", "above_valence_band_eV": 0.06, "below_conduction_band_eV": 2.58}, {"charges": "0/-1", "above_valence_band_eV": 1.61, "below_conduction_band_eV": 1.03}]}, "ground_state": {"method": "r²SCAN+rVV10", "program": "our DFT code", "energy_above_hull_meV_per_atom": 0, "magnetic_order": "none"}, "notes_on_the_results": {"notes": ["VASP then ran HSE06 on six of the defect's structures and on the perfect cell, with the atoms held. Those are the states that were stable in r²SCAN or might become so, with any other spin that lay lowest in PBEsol but that neither of the two could hold, and the hybrid hasn't tested any other charge. The valence-band top is the perfect cell's highest level, moved by r²SCAN's step from its k-point to the true top, and the gap of 2.6 eV is HSE06's by our DFT code.", "As the Fermi level rises through the gap, the defect's charge goes from +1 to 0, then −1. (+1/0) lies 0.06 eV above the valence-band top and 2.58 eV below the conduction-band bottom. (0/−1) lies 1.61 eV above the valence-band top and 1.03 eV below the conduction-band bottom.", "Counting from the valence-band top, the study from r²SCAN+rVV10's energies, in the same gap, has (+1/0) at 0.49 eV; (0/−1) at 1.78 eV.", "At a charge of +1, with one unpaired electron and 73% of the atoms' spin on one V, it has 4 Se at 2.38 Å, where Ga had 4 Se at 2.43 Å. At a charge of 0, with two unpaired electrons and 91% of the atoms' spin on one V, it has 4 Se at 2.45 Å, where Ga had 4 Se at 2.43 Å. At a charge of −1, with three unpaired electrons and 94% of the atoms' spin on one V, it has 4 Se at 2.53 Å, where Ga had 4 Se at 2.43 Å, and lies 0.3 Å off the site.", "The level (+1/0) lies so near the valence-band top that the charge +1 may not be stable. HSE06 often makes so wide a gap too narrow, by a few tenths of an eV or, in the widest, by over 2 eV, so levels may lie further from one edge or both than is given, and one just inside the true gap may be missed."]}, "run_times": {"this_property": ["Our DFT code, r²SCAN single point, 2 runs (7 atoms): 9 s (4×4×4 k-mesh) and 13 s (245 k-points) on 4 vCPUs (AMD EPYC).", "Our DFT code, r²SCAN single point with band energies, 2 runs (7 atoms, 4×4×4 k-mesh): 8 s (bands at 13 k-points) and 14 s (bands at 63 k-points) on 4 vCPUs (AMD EPYC).", "Our DFT code, HSE06 single point with band energies (7 atoms, 4×4×4 k-mesh, bands at 3 k-points): 2.2 min on 16 vCPUs (Intel Xeon).", "Our DFT code, r²SCAN single point with band energies (7 atoms, 5×5×5 k-mesh, bands at 4 k-points): 14 s on 4 vCPUs (Intel Xeon).", "Our DFT code, r²SCAN DFPT Γ-point phonons, permittivity and Born charges with their ground state (7 atoms, 5×5×5 k-mesh, further k-points of its own for the field's response): 51 s on 16 vCPUs (Intel Xeon).", "pydefect, finite-size charge corrections, 45 runs: 1 to 3 s each on 4 vCPUs, summing to 1.7 min.", "Its runs, timed or not, include those on the perfect crystal, and the semilocal search for the defect's structures."]}}